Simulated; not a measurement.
{"formula": "Co2NiGa", "space_group": "Cmcm", "property": "magnetic ground state among collinear orders", "method": {"name": "r²SCAN", "program": "dft", "known_error": "On metals of V to Ni other than oxides and halides in our tests, it told rightly whether a magnet has a net moment or is an antiferromagnet in 82 of 96, made strong magnets' net moments 14% too large on average, and gave moments to 13 of 22 that have no magnetic order. Its competing phases and elements may have used any of our builds. Put on one zero, their energies agreed within 0.13 meV per atom in nine of ten, but about one magnetic run in fifty ended in another state."}, "notes": ["The moments are spins alone, and a site's is that within a sphere whose radius is about 0.4 of its atom's shortest bond.", "r²SCAN puts the magnetic metals Cr, Fe and Co too low in energy beside many of their compounds, so one that has been made can seem unstable, most of all where that element is among its competing phases.", "Plain r²SCAN's moments in the antiferromagnetic metals that we tested were about right where the measured ones are large, but 1 to 2 μB too high where those are about 2 μB or less. Plain r²SCAN also gives moments, small or large, to many metals that have no magnetic order."], "caution": "Some of these results are doubtful; see the notes after them.", "structure": {"cell": {"a": 4.886, "b": 9.06, "c": 4.113}, "sites": [["Co", "8g", 0.2491, 0.0694, 0.25], ["Ni", "4c", 0, 0.3264, 0.25], ["Ga", "4c", 0, 0.819, 0.25]], "relaxed_in": "r²SCAN", "starting_structure": "a calculated one from the Open Quantum Materials Database"}, "values": {"magnetic_order": "antiferromagnetic", "kind_of_order_is_decided_in_this_method": true, "net_moment_μB_per_formula_unit": 0.0, "site_moments_μB": {"Co": [1.84, -1.84], "Ni": [0.17, -0.17]}, "list_of_orders": [{"order": "the ground state's order (spins opposed in none of the Co–Co pairs at 2.41 Å, none at 2.44 Å, all at 3.86 Å and all at 4.52 Å)", "energy_meV_per_magnetic_atom": -27}, {"order": "parallel spins", "energy_meV_per_magnetic_atom": 0}, {"order": "spins opposed in none of the Co–Co pairs at 2.41 Å, half at 2.44 Å, half at 3.86 Å and half at 4.52 Å", "energy_meV_per_magnetic_atom": 74}, {"order": "spins opposed in half of the Co–Co pairs at 2.41 Å, none at 2.44 Å, half at 3.86 Å and none at 4.52 Å", "energy_meV_per_magnetic_atom": 82}, {"order": "spins opposed in all of the Co–Co pairs at 2.41 Å, none at 2.44 Å, all at 3.86 Å and none at 4.52 Å", "energy_meV_per_magnetic_atom": 181}]}, "ground_state": {"method": "r²SCAN", "program": "dft", "energy_above_hull_meV_per_atom": 84}, "notes_on_the_results": {"notes": ["By their coarse meshes of k-points, the list's energies can be several meV off.", "Spins are parallel out to 3.43 Å, and opposed in all of the Co–Co pairs at 3.87 Å and in none at 4.11 Å. The spins form (010) layers 1.3 to 3.3 Å apart, two up and two down.", "This is the lowest state found from 17 collinear starts. The list's distances and energies, per Co, are from rougher runs with fewer k-points, on the structure relaxed from parallel spins. With the two compared states relaxed and with the full k-points, this state lies 29 meV per Co below parallel spins. The list leaves out further states, from +90 up."]}}